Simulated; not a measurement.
{"formula": "BaAg2F8", "space_group": "I422", "property": "band gap under pressure", "method": {"name": "r²SCAN, from cells of slightly less and more volume with the shape and atoms relaxed, at 0 K", "program": "dft", "known_error": "In our tests of r²SCAN on nine mostly stiff crystals without moments, the gap's dE/d ln V was on average 1.0 eV from the measured one and its dE/dP 7 meV per GPa, though a soft crystal's error per GPa can be many times that."}, "notes": ["The remaining notes are on the crystal's structure and ground state.", "In our tests on oxides and fluorides of Cu or Ag that is beyond divalent, the gap in r²SCAN was typically 45 to 65% narrower than HSE06's, which may itself be too wide."], "caution": "Some of these results are doubtful; see the notes after them.", "values": {"gap_slope_with_pressure_meV_per_GPa": -48.2, "gap_slope_with_log_volume_eV": 1.25, "least_direct_gap_slope_with_log_volume_eV": 1.06, "hydrostatic_bulk_modulus_GPa": 26.0}, "structure": {"cell": {"a": 5.654, "c": 12.135}, "sites": [["Ag", "4d", 0, 0.5, 0.25], ["Ba", "2a", 0, 0, 0], ["F", "16k", 0.1694, 0.3248, 0.8603]], "relaxed_in": "r²SCAN", "starting_structure": "a calculated one, made by putting other elements into a structure from the Materials Project or the Crystallography Open Database and relaxing it with the learned potential PET-OMat"}, "ground_state": {"method": "r²SCAN", "program": "dft", "energy_above_hull_meV_per_atom": 18, "band_gap_eV": 2.12, "magnetic_order": "none"}, "notes_on_the_results": {"notes": ["With 2% less and more volume (steps of 0.02 in ln V), and the shape and atoms relaxed, the pressure changes by +0.55 and −0.49 GPa, which is a bulk modulus of 26.0 GPa. Each 1% of volume changes a by 0.46% and c by 0.07%.", "The r²SCAN gap changes by −26 meV when squeezed and by +24 meV when stretched, so dE/d ln V is 1.25 eV and dE/dP is −48.2 meV per GPa.", "The least direct gap changes by −23 meV when squeezed and by +20 meV when stretched, so its dE/d ln V is 1.06 eV and its dE/dP is −40.9 meV per GPa.", "Its elastic constants didn't settle whether the structure is mechanically stable, and these results are for it with its symmetry kept.", "The remaining notes are on the crystal's structure and ground state.", "The crystal lies 18 meV per atom above another structure of this formula, one built by analogy with a form of BaAu₂F₈, in space group I-4."]}, "run_times": {"this_property": ["r²SCAN relaxation in a fixed cell, 5 runs (11 atoms, 200 k-points): from 5 s (1 step) to 15 s (4 steps) on 16 vCPUs (AMD EPYC), summing to 44 s.", "r²SCAN single point with band energies, 3 runs (11 atoms, 75 k-points, bands at 39 k-points): 13 to 18 s each on 4 vCPUs (AMD EPYC), summing to 48 s.", "Together these used 15 vCPU-minutes."]}}